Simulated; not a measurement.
{"formula": "Ba2NpHfO6", "space_group": "C2/m", "property": "refractive index and optical absorption", "method": {"name": "r²SCAN by independent particles, moved to HSE06's gap, without excitons, local fields, phonons or spin–orbit coupling", "program": "dft", "known_error": "We have no test on magnets, and in our tests on 54 other crystals with direct gaps over 1.2 eV, it missed the refractive index measured below the gap by 3% on average."}, "notes": ["Spin–orbit coupling, which is left out, splits a partly filled f shell, and may change the gap and this spectrum markedly.", "The onsets share the error of HSE06's gap. We have no test on such magnets, and in our tests on four magnetic dioxides of actinides HSE06 missed the measured gap by 0.3 eV on average.", "The remaining notes are on the crystal's structure and ground state.", "A partly filled 5f shell has several states in r²SCAN, and a calculation can end in one that is up to 0.1 eV per atom above the lowest, with another gap and another ranking of the magnetic orders.", "The ground state's moments on neptunium are the spins alone, without the orbital moments that spin–orbit coupling brings. The real moments on neptunium, and their order, may be quite different, or they may vanish.", "r²SCAN puts the filled 5f levels of neptunium too high and the empty ones too low, so the real gap may be much wider than r²SCAN's, as it was by 1.5 to 2 eV in our tests of three dioxides.", "r²SCAN can choose the wrong magnetic order, or give one to a crystal that really has none."], "caution": "Some of these results are doubtful; see the notes after them.", "structure": {"cell": {"a": 10.491, "b": 6.063, "c": 6.098, "beta": 125.4}, "sites": [["Ba", "4i", 0.2494, 0, 0.7461], ["Np", "2a", 0, 0, 0], ["Hf", "2d", 0, 0.5, 0.5], ["O", "4i", 0.2585, 0, 0.2023], ["O", "8j", 0.0297, 0.2576, 0.2889]], "relaxed_in": "r²SCAN", "starting_structure": "a calculated one from the Open Quantum Materials Database"}, "values": {"refractive_index_at_long_wavelengths": 1.99, "electronic_permittivity": 3.96, "refractive_index_at_589_nm": 2.02, "refractive_index_at_589_nm_by_polarisation": {"nearly perpendicular to the bc plane": 2.02, "at 4° from b": 2.02, "along c": 2.03}, "birefringence_at_long_wavelengths": 0.014, "birefringence_at_589_nm": 0.015, "abbe_number": 39, "onset_of_direct_absorption_at_1_per_μm_eV": 4.07, "onset_above_band_gap_eV": 0.33, "onset_of_direct_absorption_at_10_per_μm_eV": 4.88, "direct_absorption_at_589_nm_per_μm": 0, "efficiency_of_an_ideal_solar_cell_0.5_μm_thick_by_direct_absorption_percent": 0.1}, "ground_state": {"method": "r²SCAN", "program": "dft", "energy_above_hull_meV_per_atom": 14, "magnetic_order": "antiferromagnetic"}, "notes_on_the_results": {"notes": ["Every transition is moved up by 1.98 eV, which makes the least direct gap 3.74 eV, as in HSE06. That is also its band gap.", "The transition across r²SCAN's least direct gap is forbidden or nearly so: its Kane energy 2|p|²/m is under 0.01 eV. No transition at that point up to 3.0 eV higher has a mean Kane energy of 1 eV.", "Direct absorption that is under 1 per μm, but can still matter in a thick piece, begins at the least direct gap of 3.74 eV.", "The polarisations' onsets lie close together: their spread, from where one reaches 1 per μm to where all do, is 0.02 eV.", "Up to 11 eV, the mean ε₂, smoothed by 0.1 eV, has peaks of 0.36 at 4.2 eV, 1.2 at 5.0 eV, 1.8 at 6.5 eV and 7.2 at 9.4 eV.", "The shift exceeds the gap that it corrects, so the strength of the absorption near the edge is uncertain. Where that absorption is strong, the index is uncertain too, even at long wavelengths. In a magnet one shift for all transitions is crude, and those within an ion's own shell, which colour many such crystals, are missing. With Np, spin–orbit coupling could lower the edge by anything from almost nothing to about 1.2 eV, and no value from this spectrum is corrected for that. If p, d or f levels of Np form a band edge, spin–orbit coupling mixes them, which can brighten a weak or forbidden transition, though not one that parity forbids. r²SCAN misplaces the f levels of Np, so the transitions from or to them are unreliable.", "The remaining notes are on the crystal's structure and ground state.", "The crystal's relaxation began in space group P-1 with 10 atoms in the primitive cell, and ended within 0.03 Å of the higher symmetry of space group C2/m."]}, "run_times": {"this_property": ["HSE06 single point with band energies, 2 runs (20 atoms, 24 k-points, bands at 4 k-points, spin-polarised): 7.6 to 11 min each on 16 vCPUs.", "PBEsol+U single point, 2 runs (20 atoms, 12 k-points, spin-polarised): 34 s to 4.6 min each on 4 vCPUs (Intel Xeon).", "PBEsol+U search for the lowest filling of the orbitals (20 atoms, 12 k-points, spin-polarised, light settings): 5.9 min on 4 vCPUs (Intel Xeon).", "r²SCAN single point with independent-particle optics, 2 runs (20 atoms, 108 k-points, spin-polarised): 86 s (1 k-point for the optics, 84 empty bands) and 26 min (120 empty bands, k·p interpolation between the k-points) on 16 vCPUs (AMD EPYC).", "Together these used 13 vCPU-hours."]}}